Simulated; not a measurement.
{"formula": "La4ZnSi", "space_group": "F-43m", "property": "Bader charges", "method": {"name": "r²SCAN, with Bader's analysis of the density", "program": "our DFT code", "known_error": "In our tests on over 100 crystals, our DFT code's and VASP's mean charges of an element differed by 0.01 e in the median, and by about 0.3 e at most, in perchlorates, where our DFT code's match a calculation with all the electrons."}, "notes": ["Sites are numbered by element in the order of the structure's list, and are given only where an element's atoms differ by 0.05 e or more.", "A Bader charge is not an oxidation state: in a salt it's usually smaller, and in an alloy it also counts how the atoms share the space.", "Our own script averages the atoms' charges, and gives any maximum of the density on a bond between two like atoms of a non-metal or metalloid to those atoms.", "Electrons between the atoms, as in an electride, count as an atom's unless the density has a maximum there."], "caution": "The crystal's structure or ground state is in some doubt; see the notes after the results.", "values": {"mean_charges_e": {"La": 0.81, "Zn": -1.2, "Si": -1.85}, "charges_of_unlike_sites_e": {"La1": 1.05, "La2": 0.64, "La3": 0.83}, "mean_basin_volumes_Å3": {"La": 29.7, "Zn": 30.6, "Si": 32.7}, "electrons_outside_the_atoms_per_formula_unit": 0.21}, "structure": {"cell": {"a": 14.35}, "sites": [["La", "16e", 0.1138, 0.1138, 0.1138], ["La", "24f", 0.3108, 0, 0], ["La", "24g", 0.5591, 0.25, 0.25], ["Zn", "16e", 0.3344, 0.3344, 0.3344], ["Si", "16e", 0.8956, 0.8956, 0.8956]], "relaxed_in": "r²SCAN", "starting_structure": "a calculated one from the Alexandria database"}, "ground_state": {"method": "r²SCAN", "program": "our DFT code", "energy_above_hull_meV_per_atom": 106, "magnetic_order": "ferromagnetic", "kind_of_order_is_decided_in_this_method": false}, "notes_on_the_results": {"notes": ["The density has maxima away from the nuclei, whose 0.21 electrons per formula unit belong to no atom.", "The remaining notes are on the crystal's structure and ground state.", "The magnetic order is undecided, since the lowest states are too close to rank with confidence. DFT often gives a metal weak moments that the real one lacks, so this one's may not be real."]}, "run_times": {"this_property": ["Our DFT code, r²SCAN single point with Bader charges (24 atoms, 128 k-points, spin-polarised): 3.6 min on 16 vCPUs (AMD EPYC)."]}}